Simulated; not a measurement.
{"formula": "Fe4Co8GaGe3", "space_group": "R-3m", "property": "electric field gradients and quadrupole couplings", "method": {"name": "r²SCAN", "program": "dft", "known_error": "In our tests on 74 crystals, none a known magnet or with a U, 83 quadrupole couplings lay typically 10% from the measured ones, but small ones can be far off, and in four salts with nearly degenerate d orbitals Fe's Mössbauer splittings were mostly 1.6 to 3 times too large."}, "notes": ["The gradients are for atoms at rest. Vzz is the tensor's principal value of largest size. A coupling is the size of eQVzz/h, for the isotope's tabulated quadrupole moment Q (Stone, IAEA, INDC(NDS)-0833, 2021). A site's number counts its element's sites in the structure's order.", "The gradients are those of the magnetic state, whose order, uneven filling of the orbitals or slight distortion can give a site a gradient or an asymmetry that the structure's symmetry forbids. Where it makes a site's atoms differ, the largest is given. An NQR line leaves out the hyperfine field of that order, which would split it.", "The remaining notes are on the crystal's structure and ground state.", "r²SCAN can give a metal moments that are too large, or that the real one lacks, and can choose the wrong order."], "values": {"sites": {"Fe1": {"Vzz_1e21_V_per_m2": -0.33, "asymmetry": 0.0}, "Fe2": {"Vzz_1e21_V_per_m2": 0.33, "asymmetry": 0.0}, "Co1": {"Vzz_1e21_V_per_m2": -0.26, "asymmetry": 0.0, "isotope": "59Co", "quadrupole_coupling_size_MHz": 2.64, "highest_NQR_line_MHz": 0.565}, "Co2": {"Vzz_1e21_V_per_m2": -0.17, "asymmetry": 0.0, "isotope": "59Co", "quadrupole_coupling_size_MHz": 1.69, "highest_NQR_line_MHz": 0.362}, "Co3": {"Vzz_1e21_V_per_m2": 0.63, "asymmetry": 0.0, "isotope": "59Co", "quadrupole_coupling_size_MHz": 6.35, "highest_NQR_line_MHz": 1.36}, "Co4": {"Vzz_1e21_V_per_m2": -0.22, "asymmetry": 0.0, "isotope": "59Co", "quadrupole_coupling_size_MHz": 2.27, "highest_NQR_line_MHz": 0.486}, "Ga": {"Vzz_1e21_V_per_m2": 0.42, "asymmetry": 0.0, "Vzz_axis": "along c (towards a neighbouring Co)", "isotope": "69Ga", "quadrupole_coupling_size_MHz": 1.74, "highest_NQR_line_MHz": 0.87}, "Ge1": {"Vzz_1e21_V_per_m2": -0.35, "asymmetry": 0.0, "isotope": "73Ge", "quadrupole_coupling_size_MHz": 1.65, "highest_NQR_line_MHz": 0.275}, "Ge2": {"Vzz_1e21_V_per_m2": -0.22, "asymmetry": 0.0, "isotope": "73Ge", "quadrupole_coupling_size_MHz": 1.04, "highest_NQR_line_MHz": 0.174}}}, "structure": {"cell": {"a": 4.026, "c": 39.42}, "sites": [["Fe", "6c", 0, 0, 0.1249], ["Fe", "6c", 0, 0, 0.3743], ["Co", "6c", 0, 0, 0.0632], ["Co", "6c", 0, 0, 0.1876], ["Co", "6c", 0, 0, 0.312], ["Co", "6c", 0, 0, 0.4376], ["Ga", "3a", 0, 0, 0], ["Ge", "3b", 0, 0, 0.5], ["Ge", "6c", 0, 0, 0.2503]], "relaxed_in": "r²SCAN", "starting_structure": "a guess, made by putting other elements into another crystal's structure, and relaxing or resizing it with learned potentials"}, "ground_state": {"method": "r²SCAN", "program": "dft", "energy_above_hull_meV_per_atom": 0, "magnetic_order": "ferromagnetic"}, "notes_on_the_results": {"notes": ["By Löwdin's projections, Ga's p orbital along the axis of Vzz holds 1.00 electrons, and the two across it 0.99 each on average. These counts move charge from anions to cations, so they compare only between sites with like neighbours, and to about 0.03 electron. In our tests an imbalance of under 0.2 electron followed the gradient poorly.", "At Fe1, Fe2, Co1, Co2, Co3, Co4, Ge1 and Ge2, a coarser mesh of k-points may change the gradient by up to a quarter, or by 0.04 × 10²¹ V/m² where it is small."]}, "run_times": {"this_property": ["r²SCAN single point with electric field gradients, 2 runs (16 atoms, spin-polarised): 40 s (432 k-points) and 73 s (1,024 k-points) on 16 vCPUs (AMD EPYC).", "r²SCAN single point (16 atoms, 1,352 k-points, spin-polarised): 2.1 min on 16 vCPUs (AMD EPYC).", "Together these used 65 vCPU-minutes."]}}